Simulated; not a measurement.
{"formula": "NaIrF6", "space_group": "R-3", "property": "effective masses", "method": {"name": "r²SCAN without spin–orbit coupling or phonons, as the bare bands' conductivity masses, averaged over each edge's carriers at 300 K", "program": "The DFT code and BoltzTraP2 26.3.1"}, "notes": ["A carrier's mass is the harmonic mean over directions.", "The distance to the next band is the least at one k-point, among the states within 0.1 eV of the edge.", "The masses are averaged over magnetic domains.", "Spin–orbit coupling on its heavy atoms can change the masses markedly.", "The moments are held in their order, which a real crystal may have lost at 300 K. Another order, even of nearly the same energy, can halve or double a heavy mass.", "Values are capped at 50 mₑ. A heavier mass is only rough, and the interpolation's noise can make it far too light.", "The remaining notes are on the crystal's structure and ground state.", "The magnetic orders were compared without spin–orbit coupling, which is strong on Ir, and can change which is lowest.", "r²SCAN can choose the wrong magnetic order, or give one to a crystal that really has none."], "caution": "Some of these results are doubtful; see the notes after them.", "values": {"electron_mass_mₑ": "over 50", "electron_masses_by_direction_mₑ": {"in the ab plane": "over 50", "along c": 48}, "electron_density_of_states_mass_mₑ": 26, "effective_density_of_conduction_states_at_300_K_per_cm3": 3.4e+21, "distance_to_the_next_conduction_band_of_its_spin_eV": 0.0, "hole_mass_mₑ": "over 50", "hole_masses_by_direction_mₑ": {"in the ab plane": "over 50", "along c": "over 50"}, "hole_density_of_states_mass_mₑ": 31, "effective_density_of_valence_states_at_300_K_per_cm3": 4.3e+21, "distance_to_the_next_valence_band_of_its_spin_eV": 0.48}, "structure": {"cell": {"a": 5.196, "c": 14.889}, "sites": [["Na", "3a", 0, 0, 0], ["Ir", "3b", 0, 0, 0.5], ["F", "18f", 0.037, 0.3751, 0.2413]], "relaxed_in": "r²SCAN", "starting_structure": "a calculated one, made by putting other elements into a structure from the Materials Project or the Crystallography Open Database and relaxing it with the learned potential PET-OMat"}, "ground_state": {"method": "r²SCAN", "program": "dft", "energy_above_hull_meV_per_atom": 0, "magnetic_order": "antiferromagnetic", "kind_of_order_is_decided_in_this_method": false}, "notes_on_the_results": {"notes": ["Electrons: 63 mₑ in the ab plane and 48.4 along c, with a harmonic mean of 57. Their density-of-states mass, with all bands and valleys, is 26.4 mₑ. At the edge's own wavevector, the next band of its spin lies 0.06 eV higher. Among the states within 0.1 eV of the edge, that vertical distance falls to zero.", "Holes: 130 mₑ in the ab plane and 150 along c, with a harmonic mean of 140. Their density-of-states mass, with all bands and valleys, is 30.7 mₑ. At the edge's own wavevector, the next band of its spin lies 0.52 eV lower. Among the states within 0.1 eV of the edge, that vertical distance falls to about 0.48 eV.", "The gap of these bands, 0.47 eV, is well under HSE06's, 1.99, so their edges may be other states than the real ones, or have other shapes.", "The magnetic cell is twice as large as the crystal's primitive cell. That folds the bands, so the next band can be the same one, brought from another wavevector.", "The remaining notes are on the crystal's structure and ground state.", "The magnetic order is undecided, since the lowest states are too close to rank with confidence.", "A distortion to a lower symmetry strains the crystal by up to 0.8% and shifts atoms by up to 0.03 Å, which is averaged out in the structure that is given.", "Without a U, the gap in r²SCAN of a compound with moments on an open d shell can be several times too narrow.", "By the formula's charges, its Ir has four 5d electrons, and in an octahedron spin–orbit coupling usually leaves such an ion with no moment (J = 0). So the real crystal may well have no moments on Ir, and no order of them. In our tests K₂OsBr₆ and Ba₂YIrO₆ kept their moments even with the coupling, though both are really non-magnetic (Warzanowski et al., doi:10.1103/PhysRevB.108.125120, 2023; and Hammerath et al., arXiv:1707.06027, 2017)."], "on_the_method": {"known_error": "We have no test on magnets or on bands as narrow as its electrons' and holes', whose masses depend strongly on the functional, and whose real carriers often hop as small polarons."}}, "run_times": {"this_property": ["r²SCAN single point with band energies, 4 runs (16 atoms, 168 k-points, spin-polarised): from 9 s (bands at 32 k-points) to 29 s (bands at 320 k-points) on 16 vCPUs, summing to 83 s.", "BoltzTraP2, band interpolation and Boltzmann transport (16 atoms, 6 bands, 106 irreducible k-points): 4 s on 4 vCPUs (AMD EPYC).", "Together these used 22 vCPU-minutes."]}}